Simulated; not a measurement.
{"formula": "Y3Pt", "space_group": "Pnma", "property": "magnetic ground state among collinear orders", "method": {"name": "r²SCAN", "program": "dft", "known_error": "On metals with no moment on V to Ni or in an f shell in our tests, it told rightly whether a magnet has a net moment or is an antiferromagnet in 4 of 7, gave moments to 7 of 18 that have no magnetic order, and made weak magnets' moments several times too large. Its competing phases and elements may have used one too. Put on one zero, their energies agreed within 0.13 meV per atom in nine of ten, but about one magnetic run in fifty ended in another state."}, "notes": ["The moments are spins alone, and a site's is that within a sphere whose radius is about 0.4 of its atom's shortest bond.", "A label such as Y1 counts that element's sites, in the structure's order.", "The values with spin–orbit coupling rest on a further run, with no atom moved and the spins started along c. All the others leave it out.", "The polarisation is averaged over about 0.1 eV."], "caution": "Some of these results are doubtful; see the notes after them.", "values": {"magnetic_order": "ferromagnetic", "kind_of_order_is_decided_in_this_method": true, "net_moment_μB_per_formula_unit": 0.57, "magnetisation_T": 0.059, "site_moments_μB": {"Y1": 0.05, "Y2": 0.06, "Pt": 0.03}, "spin_polarisation_at_fermi_level_percent": 15, "with_spin_orbit": {"net_spin_moment_μB_per_formula_unit": 0.59}, "without_it_on_the_same_k_points": {"net_spin_moment_μB_per_formula_unit": 0.55}, "list_of_orders": [{"order": "parallel spins", "energy_meV_per_magnetic_atom": 0}, {"order": "no moments", "energy_meV_per_magnetic_atom": 9.2}]}, "structure": {"cell": {"a": 7.088, "b": 9.77, "c": 6.479}, "sites": [["Y", "4c", 0.03, 0.25, 0.1381], ["Y", "8d", 0.1729, 0.064, 0.6799], ["Pt", "4c", 0.3825, 0.25, 0.9466]], "relaxed_in": "r²SCAN", "starting_structure": "a calculated one from the Materials Project"}, "ground_state": {"method": "r²SCAN", "program": "dft", "energy_above_hull_meV_per_atom": 0}, "notes_on_the_results": {"notes": ["By their coarse meshes of k-points, the list's energies can be several meV off.", "DFT often gives a metal weak moments that the real one lacks, so this one's may not be real.", "This is the lowest state found from ten collinear starts. The list's distances and energies, per Y or Pt atom, are from rougher runs with fewer k-points, on the structure relaxed from parallel spins. With the two compared states relaxed and with the full k-points, the best other state lies 7.9 meV per Y or Pt atom higher."]}}